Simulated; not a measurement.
{"formula": "Cs2PbPuO6", "space_group": "C2/m", "property": "relaxed structure and formation energy", "method": {"name": "r²SCAN", "program": "dft", "known_error": "On compounds of Pa to Cm in our tests, with or without rVV10, it missed over 50 measured formation enthalpies by 0.07 to 0.08 eV per atom and 147 volumes by 2.2% on average."}, "notes": ["A learned potential took the relaxation's first steps, and DFT finished it. No distortion of lower symmetry was looked for, except any that an order of spins or orbitals brings, so the crystal may be unstable against one.", "The values with spin–orbit coupling rest on a further run, with no atom moved and the spins started along c. All the others leave it out. With Pa to Cm we haven't tested the coupling's effect on the formation energy against measurement, and it can differ much between functionals and between programs.", "The hull is built from a list of measured and predicted phases of these elements, in the same method. Most of those were relaxed by a learned potential and then loosely by DFT, which in a few left the potential's cell as it was.", "In our tests the cohesive energies of Th to Cm missed by up to 1 eV per atom.", "Without spin–orbit coupling, which lowers free atoms of Tl, Pb, Bi and Po, the cohesive energy is too high.", "The density takes Pu's mass number as 244.", "A label such as Cs1 counts that element's sites, in the structure's order.", "The formation energy is relative to bcc Cs, fcc Pb, distorted δ-Pu (not its usual form, antiferromagnetic in r²SCAN, unlike the real metal) and O₂ molecules.", "Our list of phases has no other structure of this formula, so none was compared.", "A partly filled 5f shell has several states in r²SCAN, and a calculation can end in one that is up to 0.1 eV per atom above the lowest, with another gap and another ranking of the magnetic orders. An order of the 5f electrons can distort a crystal far more here than it really does: in our tests it strained a cubic one by 3.5%.", "The moments on plutonium are the spins alone, without the orbital moment, which opposes the spin and is usually as large or larger. The real moments on plutonium, and their order, may be quite different, or they may vanish.", "Plutonium has no stable isotope, so this crystal is radioactive.", "With spin–orbit coupling a gap in r²SCAN is usually too narrow, so it needn't be nearer the real one than the gap without.", "r²SCAN can choose the wrong magnetic order, or give one to a crystal that really has none."], "caution": "Some of these results are doubtful; see the notes after them.", "structure": {"cell": {"a": 20.999, "b": 6.295, "c": 10.858, "beta": 100.23}, "sites": [["Cs", "4i", 0.0607, 0, 0.6873], ["Cs", "4i", 0.1889, 0, 0.0635], ["Cs", "4i", 0.3105, 0, 0.4412], ["Cs", "4i", 0.4342, 0, 0.8152], ["Pb", "2a", 0, 0, 0], ["Pb", "2d", 0, 0.5, 0.5], ["Pb", "4i", 0.2401, 0, 0.7454], ["Pu", "4i", 0.1193, 0, 0.3749], ["Pu", "4i", 0.3813, 0, 0.1328], ["O", "4i", 0.0586, 0, 0.1721], ["O", "4i", 0.1783, 0, 0.5506], ["O", "4i", 0.3243, 0, 0.9692], ["O", "4i", 0.4426, 0, 0.3255], ["O", "8j", 0.0644, 0.2739, 0.9257], ["O", "8j", 0.0651, 0.2251, 0.4303], ["O", "8j", 0.1735, 0.211, 0.3227], ["O", "8j", 0.1739, 0.2798, 0.8111]], "relaxed_in": "r²SCAN", "before_relaxation": {"source": "a calculated one from the Alexandria database", "space_group": "Fm-3m", "cell": {"a": 9.122}, "sites": [["Cs", "8c", 0.25, 0.25, 0.25], ["Pb", "4a", 0, 0, 0], ["Pu", "4b", 0.5, 0.5, 0.5], ["O", "24e", 0.2814, 0, 0]]}}, "values": {"formation_energy_eV_per_atom": -1.946, "energy_above_hull_meV_per_atom": 71, "cohesive_energy_eV_per_atom": 4.39, "band_gap_eV": 1.0, "gap_is_direct": false, "least_direct_gap_eV": 1.06, "density_g_per_cm3": 7.65, "volume_Å3_per_atom": 17.66, "magnetic_order": "ferrimagnetic", "kind_of_order_is_decided_in_this_method": true, "net_moment_μB_per_formula_unit": 0.0, "formation_energy_with_spin_orbit_eV_per_atom": -1.973, "band_gap_with_spin_orbit_eV": 0.85, "dimensions_of_bonding": 3, "is_polar": false, "nearest_neighbours_Å": {"Pu–O": 1.9, "Pb–O": 2.05, "Cs–O": 3.07}, "neighbours": {"Cs1": "12 O at 3.07 to 3.16 Å [CsO₁₂ cuboctahedron]", "Cs2": "12 O at 3.17 to 3.27 Å [distorted CsO₁₂ cuboctahedron]", "Cs3": "12 O at 3.11 to 3.24 Å [CsO₁₂ cuboctahedron]", "Cs4": "12 O at 3.08 to 3.23 Å [CsO₁₂ cuboctahedron]", "Pb1 and Pb2": "6 O (2 at 2.05 to 2.06 and 4 at 2.41 to 2.42 Å, the nearest two 180° apart)", "Pb3": "6 O (3 at 2.28 to 2.43 and 3 at 2.74 to 2.76 Å)", "Pu1 and Pu2": "6 O (5 at 1.90 to 2.08 and 1 at 2.25 to 2.34 Å) [PuO₆ octahedron, uneven bonds]", "O1 and O4": "1 Pb at 2.05 to 2.06 Å, 1 Pu at 2.25 to 2.34 Å and 4 Cs at 3.15 to 3.24 Å", "O2, O5, O6 and O8": "1 Pu at 1.97 to 2.08 Å, 1 Pb at 2.28 to 2.43 Å and 4 Cs at 3.07 to 3.27 Å", "O3 and O7": "1 Pu at 1.90 to 1.96 Å, 1 Pb at 2.74 to 2.76 Å and 4 Cs at 3.08 to 3.22 Å"}, "shortest_distances_of_other_pairs_Å": {"Cs–Pb": 3.71, "Cs–Pu": 3.72}, "lowest_mixture_of_other_formulas": [{"formula": "Cs2PuO4", "space_group": "I4/mmm", "share_of_atoms": 0.525, "formation_energy_eV_per_atom": -2.454, "structure_is_from": "the Materials Project"}, {"formula": "CsPb4O8", "space_group": "C2/m", "share_of_atoms": 0.325, "formation_energy_eV_per_atom": -1.125, "structure_is_from": "Alexandria"}, {"formula": "CsPuO4", "space_group": "P2_1/c", "share_of_atoms": 0.15, "formation_energy_eV_per_atom": -2.418, "structure_is_by_analogy": true}], "energy_above_that_mixture_meV_per_atom": 71}, "notes_on_the_results": {"notes": ["The crystal's relaxation began in space group Fm-3m with 10 atoms in the primitive cell, and didn't keep that symmetry.", "Through its 6 O, each Pb shares corners with 6 Pu. Through its 6 O, each Pu shares corners with 6 Pb. That count leaves out Cs.", "Against the structure on which the magnetic orders were first compared, the lowest one's relaxation shifts atoms by up to 0.37 Å.", "The band gap runs from the top of the valence bands at a point near k = (0.75, 0.2, −0.25) in the spin of the positive moments to the bottom of the conduction bands at the zone-boundary point k = (0.5, 0.5, −0.5) in the other. The least direct gap within one spin lies at a point near k = (1, 0.2, 0). r²SCAN puts the filled 5f levels of plutonium too high and the empty ones too low, so the real gap may be much wider than r²SCAN's, as it was by 1.5 to 2 eV in our tests of three dioxides. Here k is in the reciprocal axes of the conventional cell.", "Spin–orbit coupling changes the gap by at most a third, and on average narrows the direct gaps by under a third of the least one, so the bands are taken not to be inverted by it. Its band edges weren't searched for again with spin–orbit coupling, so its gap with that may be too wide."]}, "run_times": {"relaxation_and_ground_state": ["The learned potential PET-OMat, first guess at the structure, which DFT may not use (10 atoms): 10 s on 4 vCPUs (AMD EPYC).", "r²SCAN single point, 14 runs: from 7 s (10 atoms, 5×5×5 k-mesh, light settings) to 72 s (20 atoms, 64 k-points, spin-polarised, light settings) on 4 vCPUs (Intel Xeon), summing to 6.4 min.", "r²SCAN single point, 20 runs: from 12 s (10 atoms, 256 k-points, spin-polarised, light settings) to 9.3 min (40 atoms, 64 k-points, spin-polarised, light settings) on 16 vCPUs (Intel Xeon), summing to 34 min.", "r²SCAN relaxation, 13 runs (spin-polarised): from 8 s (10 atoms, 6×6×6 k-mesh, 2 steps) to 63 min (40 atoms, 60 k-points, 35 steps) on 16 vCPUs (Intel Xeon), summing to 72 min.", "r²SCAN single point with band energies, 3 runs (40 atoms, spin-polarised): from 73 s (12 k-points, bands at 17 k-points) to 5.2 min (72 k-points, bands at 54 k-points) on 16 vCPUs (Intel Xeon), summing to 9.4 min.", "r²SCAN+SOC single point with band energies (40 atoms, 12 k-points, bands at 17 k-points): 15 min on 16 vCPUs (Intel Xeon).", "Together these used 35 vCPU-hours."]}}